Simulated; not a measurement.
{"formula": "TaNi6Zn5", "space_group": "Cmmm", "property": "orbital make-up of the electronic states", "method": {"name": "r²SCAN, with Löwdin's projections of the states", "program": "our DFT code", "known_error": "In our tests on 61 crystals, our DFT code and VASP agreed within 0.05 eV on a centre and 1 point on a share nine times in ten, but another choice of orbitals often changes a share by 10 to 60% of itself, and typically moves a centre by 0.1 eV, or by 0.3 for an early metal's d and 0.7 for a metal's p."}, "notes": ["Our DFT code projects the states on free atoms' orbitals, made orthogonal by Löwdin's method, and our own script averages over energy, so counts and shares are approximate.", "A shell's centre is the mean energy of the middle 80% of its filled states, over all its element's atoms, and its marks are the means around their 10% and 90% points. Its count includes its share of the bonds, so a formally empty shell has one too.", "In our tests against measurement (in arXiv:1505.05245 and arXiv:2007.11150), r²SCAN put the d states of Zn and Cd 1.6 to 3.2 eV too high.", "Energies are from the Fermi level, and states are counted down to −12 eV, or −17 for Ta 5d and Zn 3d. A shell may have gaps between its marks, so its centre is a mean and needn't be a level. Weight in a distant band can pull a mark far out, and the centre too.", "Densities of states are of both spins, and are converged to about 5%, except beside narrow peaks and in dips. Those at the Fermi level are averaged over about 0.1 eV, so beside a steep edge they take in its tail.", "The rest of the states lies in shells that aren't named, such as most elements' outer s, or in no orbital, as between the atoms. Most metals' empty p shells aren't projected on, so their neighbours' counts and shares take in part of that weight.", "These states are calculated without spin–orbit coupling, which would split Ta 5d."], "structure": {"cell": {"a": 3.835, "b": 11.238, "c": 6.708}, "sites": [["Ta", "2a", 0, 0, 0], ["Ni", "4l", 0, 0.5, 0.2464], ["Ni", "8n", 0, 0.1669, 0.2548], ["Zn", "2d", 0, 0, 0.5], ["Zn", "4i", 0, 0.3266, 0], ["Zn", "4j", 0, 0.3367, 0.5]], "relaxed_in": "r²SCAN", "starting_structure": "a calculated one from the Alexandria database"}, "values": {"filled_shells": {"Ta 5d": {"electrons_per_atom": 4.4, "centre_eV": -3.43, "lower_mark_eV": -6.3, "upper_mark_eV": -0.9}, "Ni 3d": {"electrons_per_atom": 9.0, "centre_eV": -2.18, "lower_mark_eV": -3.7, "upper_mark_eV": -1.2}, "Zn 3d": {"electrons_per_atom": 10.0, "centre_eV": -7.61, "lower_mark_eV": -8.1, "upper_mark_eV": -6.9}}, "states_at_the_fermi_level_per_eV_per_atom": 0.39, "mean_states_per_eV_per_atom_in_ranges_from_the_fermi_level": {"−1.5 to 0 eV": 0.83, "−0.3 to 0 eV": 0.36, "0 to 0.3 eV": 0.65, "0 to 1.5 eV": 0.45}, "shares_at_the_fermi_level_percent": {"Ni 3d": 53, "Ta 5d": 17, "Zn 3d": 1, "the rest": 29}, "states_at_the_fermi_level_per_eV_per_atom_of_its_element": {"Ta 5d": 0.8, "Ni 3d": 0.41, "Zn 3d": 0.008}}, "ground_state": {"method": "r²SCAN", "program": "our DFT code", "energy_above_hull_meV_per_atom": 35, "magnetic_order": "none"}, "notes_on_the_results": {"notes": ["Within 1.5 eV of the Fermi level the density of states, per eV and atom and averaged over about 0.1 eV, is highest (2.94) at the lower end of that range. Within 1.5 eV of the Fermi level it is lowest (0.33) at +1.00 eV."]}, "run_times": {"this_property": ["Our DFT code, r²SCAN single point with density of states (12 atoms, 600 k-points, 3,240-point k-mesh for the density of states): 56 s on 16 vCPUs (AMD EPYC)."]}}